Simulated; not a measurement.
{"formula": "Sr2Pd4InBi3", "space_group": "P-4m2", "property": "plasma frequency and Fermi velocity", "method": {"name": "r²SCAN+rVV10", "program": "The DFT code and BoltzTraP2 26.3.1", "known_error": "In our tests on 28 metals, its plasma frequencies missed the measured ones by 13% in the median and were mostly too high, most of all in the magnets Fe and FeSn, at 1.7 and 2.6 times the measured."}, "notes": ["BoltzTraP2 interpolated the bands from 544 irreducible k-points. The sums over the Fermi surface are at 300 K, without spin–orbit coupling. The plasma frequency is Drude's, unscreened. All electrons are taken to have one mean free path λ, which isn't calculated. Correlations that make electrons heavier are left out."], "values": {"plasma_frequency_eV": 4.34, "rms_fermi_velocity_1e5_m_per_s": 5.97, "resistivity_times_mean_free_path_1e-16_ohm_m2": 16.0, "lowest_plasma_frequency_eV": 3.09, "highest_plasma_frequency_eV": 4.85, "resistivity_times_mean_free_path_along_best_axis_1e-16_ohm_m2": 12.9, "resistivity_times_mean_free_path_along_worst_axis_1e-16_ohm_m2": 30.3}, "structure": {"cell": {"a": 4.704, "c": 11.051}, "sites": [["Sr", "2g", 0, 0.5, 0.2399], ["Pd", "1a", 0, 0, 0], ["Pd", "1b", 0.5, 0.5, 0], ["Pd", "2g", 0, 0.5, 0.628], ["In", "1c", 0.5, 0.5, 0.5], ["Bi", "1d", 0, 0, 0.5], ["Bi", "2g", 0, 0.5, 0.8717]], "relaxed_in": "r²SCAN+rVV10", "starting_structure": "a calculated one from the Alexandria database"}, "ground_state": {"method": "r²SCAN+rVV10", "program": "dft", "energy_above_hull_meV_per_atom": 50, "magnetic_order": "none"}, "notes_on_the_results": {"notes": ["The plasma frequency is 4.85 eV in the ab plane and 3.09 along c, with a root mean square of 4.34. On their own k-mesh, these sums have 0.50 states per eV and atom at the Fermi level.", "The resistivity times λ is 12.9 × 10⁻¹⁶ Ω m² in the ab plane and 30.3 along c, with a harmonic mean of 16.0."]}, "run_times": {"this_property": ["r²SCAN+rVV10 single point with band energies, 7 runs (10 atoms, 196 k-points): from 12 s (bands at 40 k-points) to 48 s (bands at 320 k-points) on 16 vCPUs (AMD EPYC), summing to 3.4 min.", "BoltzTraP2, band interpolation and Boltzmann transport, 4 runs (10 atoms, 7 bands): from 4 s (40 irreducible k-points) to 7 s (544 irreducible k-points) on 4 vCPUs (AMD EPYC), summing to 20 s.", "Together these used 56 vCPU-minutes."]}}